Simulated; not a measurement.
{"step": "NH2CH2CH2NH2* → NH2CH2CH2NH* + H*", "face": "NiAl(110)", "about": "Part of a network of reactions for the thermal atomic layer deposition of NiAl on itself. The slab was cut from the crystal at rev-vdW-DF2's lattice (a = 2.881 Å), and is 6.2 Å thick, with its lowest 50% of atoms held and Al and Ni outermost. In rev-vdW-DF2 it had the lowest surface energy of 8 endings of 5 low-index faces that aren't polar, each in its smallest cell, at chemical potentials midway between those of the film's equilibria with its two neighbouring solids. In rev-vdW-DF2's tests of this slab with Cl, CO and an adatom, a finer k-mesh than the energies' moved an energy of adsorption by up to 0.02 eV (1.2%), a wider cell (where the site was the same) by 0.01 eV (1.1%), and more held layers by 0.04 eV (2.9%), where the percentages are of those energies' mean size.", "method": "Plane-wave PAW DFT in our DFT code. rev-vdW-DF2 made the structures and vibrations, from starts that learned potentials proposed, and r²SCAN+rVV10, optB88-vdW and RPBE are single points on those structures. optB88-vdW is close kin to rev-vdW-DF2, so their agreement shows little, and RPBE has no dispersion, so it binds large fragments too weakly. A star marks what is adsorbed. Each fragment is alone in its cell on a clean face, where a film that grows is crowded and rough. Energies are electronic, with no zero-point energy unless they say so. The slab is Al32Ni32, with its lowest 32 atoms held, in a cell of 0.94 nm² by 22.5 Å, with a dipole correction. Its k-mesh is 2×2 shifted for structures and 3×3 for energies, which are extrapolated from a Gaussian smearing of 0.2 eV. Each energy had a search for lower electronic states. rev-vdW-DF2's also tested for a magnet, and the other methods have spin only where it found one. Wavenumbers are with the slab held still, so by the reduced mass the stretch of a bond to one of its atoms is too low, by up to about half where that atom is much the lighter. Reactants and products are each at their lowest found, and apart, from runs that aren't among those timed here. Free molecules and solids were relaxed in rev-vdW-DF2 too, in cells and meshes of their own, and each method has one cutoff for them and the slab. Atoms count as bonded within 1.22 times the sum of their covalent radii plus 0.1 Å, and hollows of different stacking aren't told apart.", "search": "The learned potential PET-MAD began 18 scans and 40 guesses with the bonds half made, and refined the lowest, which it also tried at 24 other places. Another learned potential climbed from 32 copies of the lowest tops. DFT tried 3 of the lowest paths, and a lower one may exist. Moves between sites and conformers are taken to be faster than the step. One calculator jumped between all these structures, which is the likely cause of any warning on its trajectory's energy.", "known_errors": ["Against 15 barriers of small molecules on Ru, Rh, Ir and NiAl, derived from measurements (three are those of functionals that match molecular beams, one of them RPBE), the mean absolute error was 0.41 eV (46% of the mean size) in rev-vdW-DF2, 0.50 (55%) in r²SCAN+rVV10, 0.35 (39%) in optB88-vdW and 0.16 (18%) in RPBE. On average rev-vdW-DF2 put the 7 from the gas 0.56 eV (77%) too low, the 5 splittings on the surface 0.29 eV (31%) too low and the 3 recombinations 0.28 eV (22%) too high. In rev-vdW-DF2, 29 differences between them of over 0.2 eV (0.87 on average) were 58% off, and 86% had the right sign. So rev-vdW-DF2 missed our pass mark (0.2 eV and 25%, with differences under 50% off and 85% right in sign). RPBE met it. Trends between faces are barely tested. No measured case had a halogen, a precursor or a large ligand, or was on Mo or a silicide.", "A random 162 steps were searched again on PET-MAD alone, about three times as hard and from another seed. In rev-vdW-DF2 its top was over 0.1 eV lower (about 14% of a typical barrier) in 24, and that much higher in 11. Only 10 of the lower ones were converged saddles that lead to the products, and those were at most 0.5 eV lower.", "As a test of the program alone, VASP made r²SCAN+rVV10 single points on the same structures for 1099 steps of smaller fragments without spin. Its barriers differed from our DFT code's by a mean 0.004 eV (0.6% of their mean size), and by at most 0.03."], "outcome": "The top is a saddle that was converged on DFT's forces, with a negative curvature along its mode. DFT relaxations from its two sides gave the structures before and after it. Those could stop at 0.05 eV/Å, so either may be a shelf and no true minimum.", "top_above_the_reactants_eV": {"rev-vdW-DF2": 0.84, "r²SCAN+rVV10": 0.88, "optB88-vdW": 0.84, "RPBE": 0.99, "range": "0.15 eV, 17% of their mean size (0.04 eV without RPBE)"}, "top_above_the_free_molecule_eV": {"rev-vdW-DF2": -0.7, "r²SCAN+rVV10": -0.83, "optB88-vdW": -0.73, "RPBE": 0.42, "range": "1.25 eV, 187% of their mean size (0.13 eV without RPBE)", "signs": "differ, but only by RPBE's"}, "reaction_energy_eV": {"rev-vdW-DF2": -0.06, "r²SCAN+rVV10": -0.2, "optB88-vdW": -0.03, "RPBE": 0.19, "range": "0.39 eV, 325% of their mean size (0.17 eV without RPBE)", "signs": "differ, but only by RPBE's"}, "rates": {"about": "By transition-state theory, at kT/h over the highest in free energy of the top and the two sides, with no tunnelling, diffusion or count of equivalent paths. Where two fragments meet, a constant is per site, and is to be multiplied by both coverages. The adsorbate's atoms vibrate harmonically on a rigid slab, with imaginary modes and those under 50 cm⁻¹ raised to that, which understates the entropy of what is loosely bound.", "°C": [200, 300, 400], "forward": {"rev-vdW-DF2_zero_point_change_to_the_top_eV": -0.23, "rev-vdW-DF2_prefactor_over_the_top_at_300_°C_per_s": "2.6e+12", "log10_rate_constant_per_s": {"rev-vdW-DF2": [5.9, 7.1, 7.9], "r²SCAN+rVV10": [5.4, 6.7, 7.6], "optB88-vdW": [5.8, 7.0, 7.9], "RPBE": [4.3, 5.8, 6.8], "range": [1.6, 1.3, 1.1], "range_without_RPBE": [0.5, 0.4, 0.3]}}, "backward": {"rev-vdW-DF2_zero_point_change_to_the_top_eV": -0.06, "rev-vdW-DF2_prefactor_over_the_top_at_300_°C_per_s": "1.4e+13", "log10_rate_constant_per_s": {"rev-vdW-DF2": [4.2, 5.8, 6.9], "r²SCAN+rVV10": [2.2, 4.2, 5.6], "optB88-vdW": [4.4, 6.0, 7.1], "RPBE": [5.3, 6.7, 7.7], "range": [3.1, 2.5, 2.1], "range_without_RPBE": [2.2, 1.8, 1.5]}}, "from_the_gas": {"about": "Of an ideal gas that is trapped at every collision, and then either leaves or takes this step, on 15 sites a nm².", "collisions_per_site_and_s_at_10_Pa": [10000.0, 9500.0, 8700.0], "log10_chance_per_collision": {"rev-vdW-DF2": [0.0, 0.0, -0.1], "r²SCAN+rVV10": [0.0, 0.0, 0.0], "optB88-vdW": [0.0, 0.0, -0.1], "RPBE": [-8.8, -8.2, -7.7], "range": [8.8, 8.2, 7.7], "range_without_RPBE": [0.0, 0.0, 0.1]}}}, "in_rev-vdW-DF2": {"apart": {"NH2CH2CH2NH2*": "N to 1 Al (×2)", "H*": "H to 1 Al and 2 Ni", "NH2CH2CH2NH*": "N to 1 Al and 1 Ni; N to 1 Al"}, "along_the_path": {"before": {"eV_against_the_top_on_the_structures_mesh": -0.76, "parting_N1–H2_Å": 1.04, "bonded": "N to 1 Al (×2)"}, "top": {"eV_against_the_top_on_the_structures_mesh": 0.0, "parting_N1–H2_Å": 1.61, "bonded": "N to 1 Al (×2); H to 1 Ni"}, "after": {"eV_against_the_top_on_the_structures_mesh": -0.88, "parting_N1–H2_Å": 2.94, "bonded": "N to 1 Al and 1 Ni; H to 1 Al and 2 Ni; N to 1 Al"}}, "at_the_top": {"bonds_to_the_slab_Å": {"N1–Al(s)": [1.94], "H2–Ni(s)": [1.58], "N10–Al(s)": [2.11]}, "own_bonds_Å": {"N1–C4": 1.46, "C4–C7": 1.52, "C7–N10": 1.49}, "bader_charge_e": -0.64, "bader_charges_e": {"N1": -1.24, "C4": 0.36, "C7": 0.29, "N10": -1.16}, "work_function_eV": {"clean": 4.89, "with_it": 3.49}, "d_band_centre_of_the_bonded_atoms_when_clean_eV": -1.53, "largest_move_of_a_slab_atom_Å": 0.19, "wavenumbers_cm-1": "483i 92 106 127 205 235 293 324 411 473 511 602 790 842 857 981 998 1054 1098 1136 1153 1207 1249 1284 1353 1382 1430 1438 1550 2864 2871 2906 2961 3288 3363 3368", "structure_Å": "N1 0.00 0.00 2.03; H2 -1.36 -0.28 1.22; H3 -0.26 0.96 2.30; C4 0.35 -0.80 3.20; H5 1.38 -0.59 3.55; H6 -0.33 -0.54 4.04; C7 0.26 -2.29 2.92; H8 1.07 -2.59 2.23; H9 0.38 -2.85 3.85; N10 -1.02 -2.64 2.24; H11 -1.19 -3.65 2.35; H12 -1.82 -2.16 2.67; Al(s) 0.58 -0.08 0.18; Ni(s) -2.05 -0.10 -0.19; Al(s) -1.14 -2.45 0.14"}}, "notes": ["No barrier was sought between the gas and its adsorbed state."], "run_times": ["a search for a fragment's poses with the learned potential PET-MAD (76 atoms): 426 s on 16 vCPUs (Intel Xeon).", "a search for a step's saddles with the learned potential PET-MAD (76 atoms): 646 s on 16 vCPUs (AMD EPYC).", "rev-vdW-DF2 search for a saddle and its ends in our DFT code, with the learned potential PET-MAD choosing the steps (76 atoms): 545 s on 16 vCPUs (AMD EPYC).", "rev-vdW-DF2 relaxation of a slab in our DFT code (64 atoms): 23 s on 16 vCPUs (AMD EPYC).", "rev-vdW-DF2 single point on a slab in our DFT code, with a search for lower electronic states, 3 runs (64 to 76 atoms): 11 to 474 s each on 16 vCPUs (AMD EPYC, Intel Xeon).", "r²SCAN+rVV10 single point on a slab in our DFT code, with a search for lower electronic states, 2 runs (64 to 76 atoms): 71 to 280 s each on 16 vCPUs (AMD EPYC, Intel Xeon).", "optB88-vdW single point on a slab in our DFT code, with a search for lower electronic states, 2 runs (64 to 76 atoms): 18 to 32 s each on 16 vCPUs (AMD EPYC).", "RPBE single point on a slab in our DFT code, with a search for lower electronic states, 2 runs (64 to 76 atoms): 17 to 28 s each on 16 vCPUs (AMD EPYC, Intel Xeon).", "searches for saddles and their ends with a learned potential, and not DFT (76 atoms): 18 s on one shared H100.", "rev-vdW-DF2 force constants of an adsorbate by finite differences in our DFT code, 2 runs (76 atoms): 331 to 1,114 s each on 16 vCPUs (AMD EPYC, Intel Xeon)."]}